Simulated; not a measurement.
{"formula": "NiMn2Te4", "space_group": "C2/m", "property": "magnetocrystalline anisotropy and orbital moments", "method": {"name": "r²SCAN with spin–orbit coupling, in the projected form, by second variation, summed by tetrahedra", "program": "dft", "known_error": "On 20 ferromagnetic metals in our tests, given their measured structures and orders, it had the measured easy direction for 16 and the anisotropy constant within a factor of two for 10, but another order can reverse its sign. r²SCAN has no unique form for spins that can tilt. On 60 random magnets with small cells, in the DFT code but with smearing, older PAW data and coarser k-meshes, the spin–orbit part in its multicollinear form, which we trust less, differed from the projected form's by a median of 21%, and had the other sign for 6. In the projected form, second variation came within 10% of self-consistent runs for 56 of the 58 of those that had both."}, "notes": ["In the calculated order, spins are opposed in all of the Mn–Ni pairs at 3.06 Å and in none of the Mn–Mn pairs at 3.81 Å. The real crystal's pattern can be another.", "The anisotropy field is 2K/M, the magnetic hardness is √(K/μ₀M²), and the bound on the energy product is for a coercivity as large as that field.", "The anisotropy is for 0 K, and includes the dipolar energy. We haven't tested the orbital moments against measurements.", "An element's sites are numbered as they come in the structure.", "The remaining notes are on the crystal's structure and ground state.", "r²SCAN can give a metal moments that are too large, or that the real one lacks, and can choose the wrong order."], "caution": "The crystal's structure or ground state is in some doubt; see the notes after the results.", "structure": {"cell": {"a": 13.659, "b": 4.008, "c": 6.949, "beta": 119.26}, "sites": [["Ni", "2a", 0, 0, 0], ["Mn", "4i", 0.2565, 0, 0.2731], ["Te", "4i", 0.1123, 0, 0.4481], ["Te", "4i", 0.3739, 0, 0.0321]], "relaxed_in": "r²SCAN", "starting_structure": "a calculated one from the Alexandria database"}, "values": {"anisotropy_constant_MJ_per_m3": 0.72, "anisotropy_energy_meV_per_magnetic_atom": 0.25, "easy_axis": "[0.49 0 1]", "hard_axis": "b", "direction_is_clear_of_the_k_point_error": true, "anisotropy_field_T": 4.1, "magnetic_hardness_parameter": 2.15, "bound_on_the_energy_product_kJ_per_m3": 39, "spin_magnetisation_T": 0.44, "orbital_moments_μB": {"spins along [0.49 0 1]": {"Ni": 0.069, "Mn": 0.05, "Te1": 0.049, "Te2": 0.016}, "spins along [−0.57 0 1]": {"Ni": 0.053, "Mn": 0.047, "Te1": 0.04, "Te2": 0.023}}}, "ground_state": {"method": "r²SCAN", "program": "dft", "energy_above_hull_meV_per_atom": 85, "magnetic_order": "ferrimagnetic"}, "notes_on_the_results": {"notes": ["Spin–orbit coupling is added to the collinear state by second variation. In r²SCAN the spin moments within atomic spheres are Ni −0.99, Mn 4.00, Te1 −0.19, Te2 −0.14 μB. The magnetic atoms are taken to be those of Ni and Mn.", "The easiest direction is [0.49 0 1]. Spins along [−0.57 0 1] cost 0.250 meV per magnetic atom more, and along b, the hardest, 0.747. The barrier between the first two is K = 0.72 MJ/m³, to within about 0.12 from the k-points and how they are summed.", "In meV per magnetic atom, the energy along [−0.57 0 1] less that along [0.49 0 1] is made of +0.259 from spin–orbit coupling in second variation with smearing, +0.011 from removing the smearing and −0.021 from the dipolar fields between the atoms (without a sample's shape). Half the change in each element's spin–orbit energy is Ni −0.001, Mn −0.033, Te +0.421. That splits what two elements cause together equally between them, and would add up to the first part if second order were exact. Here the shares add up to +0.388, which is far from it, so they are at best a rough guide to which element causes the anisotropy.", "Orbital moments are means over a site's atoms, projected on orthogonalised (Löwdin) atomic orbitals, in second variation, and positive where parallel to the atom's spin.", "The dipolar part is summed over the spin density of the run without spin–orbit coupling. It leaves out each atom's field on itself, taking an atom to be all the points that lie nearest to it. With touching spheres as the atoms, it would be −0.020 meV per magnetic atom, in place of −0.021.", "In its projected form, r²SCAN sees the spin density only along the direction that is being tested, so a tilt of the spins away from that direction has no exchange field.", "The finest k-mesh has 6,480 points. The directions' energies are summed on it by tetrahedra, which have no smearing but converge more slowly with the k-mesh. The density, the spin and orbital moments and the elements' shares have a Gaussian smearing of 0.1 eV. The PAW data and the cutoff, of 528 eV, are the defaults of the DFT code.", "The remaining notes are on the crystal's structure and ground state.", "Another structure of this formula, one from Alexandria in space group Fd-3m, lies 17 meV per atom below the crystal."]}, "run_times": {"this_property": ["r²SCAN single point (7 atoms, 240 k-points, spin-polarised): 31 s on 8 vCPUs (Intel Xeon).", "NumPy and SciPy, dipolar sum over the spin density: 4 s on 8 vCPUs (Intel Xeon).", "r²SCAN single point with force-theorem magnetic anisotropy, continued from the converged state, 2 runs (7 atoms, 240 k-points, spin-polarised): 4.4 min (1,920-point k-mesh for the non-self-consistent bands) and 9.4 min (6,480-point k-mesh for the non-self-consistent bands) on 8 vCPUs (Intel Xeon).", "Together these used 1.9 vCPU-hours."]}}